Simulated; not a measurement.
{"formula": "Tl2(IO3)3", "space_group": "P-1", "property": "point defect", "of": {"defect": "Cl on O's site", "site": ["O", "2i", 0.4145, 0.1987, 0.4112]}, "method": {"name": "r²SCAN supercell at one k-point, searched from several starting structures in PBEsol, corrected for its size, and set against HSE06's band edges", "program": "VASP 6.6.1, with our DFT code for the band edges and the permittivity, and pydefect 0.10.1 for the correction"}, "notes": ["Only the nearest neighbours are listed, so longer bonds may be left out. In such a compound of Tl, HSE06's gap may be too wide as well as too narrow, and the levels' depths err with it. The edges' error also passes into the formation energies of charged states, and of those with a shallow or localised carrier.", "The remaining notes are on the crystal's structure and ground state.", "The gap in r²SCAN is typically 20 to 30% too narrow, by our tests."], "caution": "Some of these results are doubtful; see the notes after them.", "values": {"host_band_gap_eV": 2.96, "stable_charges": null, "transition_levels": [{"charges": "+1/0", "above_valence_band_eV": null, "below_conduction_band_eV": null}, {"charges": "0/-1", "above_valence_band_eV": null, "below_conduction_band_eV": null}], "formation_energy_with_fermi_level_at_valence_band_top_eV": {"+1": 0.38, "0": null, "-1": 4.39}, "formation_energy_with_fermi_level_in_mid_gap_eV": null, "growth_for_these_energies": {"chemical_potentials_from_elements_at_0_K_eV": {"Cl": -1.2, "O": -0.09}, "in_equilibrium_with": ["Cl₂ gas at 1000 K and 1 bar", "solid Tl(IO₃)₃ from the Materials Project", "solid Tl₆IO₁₂ from Alexandria"]}, "unpaired_electrons": {"+1": 0, "0": 1, "-1": 0}}, "structure": {"cell": {"a": 7.129, "b": 7.147, "c": 10.664, "alpha": 87.61, "beta": 72.51, "gamma": 72.22}, "sites": [["Tl", "1a", 0, 0, 0], ["Tl", "1e", 0.5, 0.5, 0], ["Tl", "2i", 0.1652, 0.0381, 0.5979], ["I", "2i", 0.034, 0.5246, 0.8108], ["I", "2i", 0.4129, 0.4474, 0.3686], ["I", "2i", 0.4463, 0.9645, 0.1926], ["O", "2i", 0.0426, 0.5487, 0.3213], ["O", "2i", 0.081, 0.2112, 0.1817], ["O", "2i", 0.1577, 0.5466, 0.0491], ["O", "2i", 0.2859, 0.1461, 0.8118], ["O", "2i", 0.3219, 0.8375, 0.326], ["O", "2i", 0.3384, 0.5608, 0.61], ["O", "2i", 0.4145, 0.1987, 0.4112], ["O", "2i", 0.4335, 0.827, 0.0536], ["O", "2i", 0.4665, 0.6195, 0.8097]], "relaxed_in": "r²SCAN", "starting_structure": "a calculated one from the Materials Project"}, "ground_state": {"method": "r²SCAN", "program": "our DFT code", "energy_above_hull_meV_per_atom": 0, "magnetic_order": "none"}, "notes_on_the_results": {"notes": ["Charges from +1 to −1 were calculated, in a supercell of 84 atoms whose images lie 11.5 Å apart. There, at one mean-value k-point, away from Γ, VASP relaxed 13 defect structures with PBEsol, and then, with r²SCAN, the best at each charge that the defect held. A relaxation stops, often at its first step in the second functional, once it is predicted to gain under 4 meV more in the first or 8 meV in the second, and that gain is counted. One that runs out of steps may have up to 50 meV left. The size correction (after Kumagai and Oba) uses a static permittivity of 11.2 to 18.8 by axis. Of three sites it is on the one that is lowest at a charge of +1, by 0.03 and 0.29 eV in PBEsol. Its other charges were started only there, and on another site its levels may differ. Of the nine sites that O has, only three were calculated.", "Aligned by the mean electrostatic potential, HSE06's valence-band top lies 0.41 eV below r²SCAN's, and its conduction-band bottom 0.30 eV above r²SCAN's, whose gap is 2.26 eV with the supercell's settings. These values leave out spin–orbit coupling, which hardly changes the ground state's gap. Unless it is said below, a deep level stays put while those edges move, so its depth changes by that edge's shift.", "At a charge of +1, it has 1 I at 2.53 Å, 1 Tl at 3.04 Å and 1 O at 3.05 Å, where O had 1 I at 1.81 Å, 1 O at 2.68 Å and 1 Tl at 2.72 Å. At a charge of −1, it has 1 I at 2.69 Å, 2 Tl at 2.81 to 3.17 Å and 3 O at 2.92 to 3.19 Å, where O had 2 I at 1.81 to 2.84 Å, 2 Tl at 2.72 to 2.93 Å and 2 O at 3.09 to 3.24 Å (of which 1 I is now 3.42 Å away), and lies 1.7 Å off the site, and one O atom has moved 1.4 Å away from the defect's site. At a charge of 0 the defect has the localised electron. 39% of its orbital is on one I, with 17% on one Cl and 26% in all on three O nearby. The I's 3 bonds to O, of 1.81 to 2.07 Å, lengthen by between 0.03 and 0.59 Å, and its bond to Cl, of 2.53 Å, lengthens by 0.24 Å. At one Cl, the angle between its two bonds closes from 136° to 123°.", "By these energies the crystal can't form from I₂ and O₂ at 1000 K and 1 bar (−1.06 eV for I and −1.10 eV for O), so the growth that needs the least of those gases is taken, whether or not it is the best.", "The following capture's numbers are only for information, and aren't settled, since the energy of one of its two charges isn't. At a charge of 0 the defect can capture a hole from the valence-band top, which frees 1.92 eV. The atoms then move, by 8.3 amu^½ Å in mass-weighted distance, and give 1.25 eV to phonons, so the emission peaks at 0.67 eV. Of that relaxation, 0.27 eV is the correction for the cell's size, mostly for the ions' polarisation beyond it. The motion and its forces are only those within the cell. By the forces that set off that motion, the phonons' mean energy is 33 meV, and so the Huang–Rhys factor is 37. That makes the band 0.48 eV wide at half its height in the cold, and 0.64 eV at 300 K. The two states' parabolas cross 0.09 eV up, which is the classical barrier to capture without light. Any error in HSE06's gap passes into these energies.", "At a charge of 0 the electron is loosely trapped. In our tests such ones came out up to 1.1 eV deeper than in HSE06, so that charge's energy and levels aren't settled. That charge may be the lowest in mid-gap, so the energy there isn't settled.", "These numbers aren't settled, and are only for information. The charges that came out stable are +1, 0 and −1. With the Fermi level at the valence-band top, the formation energy came out at 2.30 eV at a charge of 0. A localised carrier's energy is from an orbital of the distorted cell without it, and moves with its band edge from r²SCAN to HSE06. Counted from the valence-band top, the runs put the level (+1/0) at 1.92 eV and the level (0/−1) at 2.09 eV. In mid-gap the formation energy came out at 1.86 eV."], "on_the_method": {"known_error": "Twenty donors' levels were 0.15 eV from measured ones on average, but the seven deeper than 0.1 eV were 0.4 off and the worst 1.4; formation energies were 0.5 eV off for Schottky and Frenkel pairs, nearly all in halides, and a like calculation of neutral oxygen vacancies was 0.8 eV off."}}, "run_times": {"this_property": ["Our DFT code, r²SCAN single point, 2 runs (28 atoms): 10 s (24 k-points) and 15 s (90 k-points) on 16 vCPUs.", "Our DFT code, HSE06 single point with band energies (28 atoms, 24 k-points, bands at 5 k-points): 4.7 min on 32 vCPUs (Intel Xeon).", "Our DFT code, r²SCAN single point with band energies (28 atoms, 48 k-points, bands at 4 k-points): 11 s on 16 vCPUs (AMD EPYC).", "Our DFT code, r²SCAN DFPT Γ-point phonons, permittivity and Born charges with their ground state (28 atoms, 32 k-points, further k-points of its own for the field's response): 96 s on 16 vCPUs (AMD EPYC).", "pydefect, finite-size charge corrections, 24 runs: 2 to 4 s each on 4 vCPUs, summing to 62 s.", "Its runs, timed or not, include those on the perfect crystal, and any on an element, but not those behind its hull of competing phases."]}}